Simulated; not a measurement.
{"subject": "A step of wet etching: the Si–H bond of SiH₂(SiH₃)–H, attacked in water by HF₂⁻, with 3 further water molecules", "context": "The cluster is a free molecule that stands for one site of silicon, with no lattice to hold it. The etchant is met in buffered and dilute HF. Clusters and etchants are crossed systematically, so this needn't be a workable etch, and one step's rate isn't a film's etch rate.", "cluster_smiles": "[SiH3][SiH2:1][H:2]", "etchant_smiles": "[F-:3].F", "numbered_atoms": "1 is the centre, 2 leaves it, and 3 or an atom like it attacks. Protons on N, O, S and halogens are free to move, so the names are of the starting forms.", "total_charge": -1, "method": {"search": "A learned potential (OrbMol-v2), with a correction for the solvent that we fitted to DFT, searched at random for the complexes, intermediates and saddles, with protons passing directly or by way of the other molecules. It kept only paths on which the named etchant breaks the named bond, though a water may bind the centre too, and which leave the cluster's other bonds whole. So an attack by another of the molecules, on another bond or on a capping group may be faster. Most of that search ran on a quicker network that we taught to copy the potential, which then refined the lowest. All structures are closed shells, so no path by way of radicals, or of the solid's own electrons and holes, was searched.", "structures_and_vibrations": "B3LYP-D4 in PySCF, in a C-PCM continuum of water with SMD's radii (but at least 2 Å for metals), then converged the lowest candidates, followed each saddle downhill to both its ends by relaxations in short steps, and gave the vibrations, by differences of its forces. Its basis is def2-SVP on H to F, and def2-TZVP on heavier atoms without the main groups' f functions, with diffuse functions on N, chalcogens and halogens. Every structure, vibration and energy here is from DFT or beyond. ", "energies": "Final energies are single points by PySCF, in the def2-TZVPD basis with density fitting, in SMD's continuum of water at 25 °C, with SMD18's radii for Br and I and at least 2 Å for each metal. Elements past Kr have def2's scalar-relativistic core potentials, and there is no other relativity, no spin–orbit coupling and no counterpoise correction. The second continuum is C-PCM, with 1.2 times the van der Waals radii (1.32 Å for H, and at least 2.4 Å for metals) and no surface tensions. The values in a vacuum are on the same structures. There most ions with two or more negative charges don't bind their last electrons, which only the basis holds in. CCSD(T) is a composite estimate of its basis limit in a vacuum, with ωB97M-V's solvation energy added: Hartree–Fock in quadruple zeta, MP2's correlation extrapolated from triple and quadruple zeta (both by PySCF), and Psi4's DLPNO-CCSD(T) less its local MP2 in triple zeta, with its normal cut-offs, but for a tight one on pairs and looser ones on triples. The bases are jun-cc-pV(n+d)Z for H, B to F and Al to Cl, cc-pwCVnZ for the d block, and aug-cc-pwCVnZ less its highest diffuse shell for the heavier p block, with core potentials from Cu on. The d block's outer cores and the heavier p block's d shells are correlated, and other cores are frozen. On 14 small reactions of ours, the local approximation was 0.014 eV (0.6% of their mean size) from canonical CCSD(T) on average, and at most 0.04 eV (3%), and bound every complex a little too weakly.", "charges_and_bond_orders": "Charges, Wiberg's bond orders (both in intrinsic atomic orbitals) and frontier levels are ωB97M-V's in SMD. Atoms are numbered by their lines in that point's own structure, and angles are in degrees.", "free_energies": "A free energy adds to each method's energy the zero-point and thermal terms of a rigid rotor and harmonic oscillator, with Grimme's free-rotor entropy for soft modes, at 1 mol/L. Each state is the lowest arrangement that was found for it, with no symmetry number or entropy of conformers, so values are for one bond. Changes of conformer and of hydrogen bonds, the moves of protons away from an intermediate's centre or within the reactants' and products' complexes, and a metal's uptake of water are all taken to be fast.", "barriers_and_rates": "The barrier is the largest rise in free energy along the path, from the separate reactants, their complex, or any intermediate that is reached before that rise's top. B3LYP-D4, with estimated thermal terms, judges which minima off the path are so reached. But where such a minimum seemed deep enough to raise the barrier, and its way in lay within about 30 kJ/mol of that top, ωB97M-V at 25 °C settles it for all methods. Every method's barrier is along the path that is lowest by ωB97M-V, which needn't be its own lowest. Rates are Eyring's, with no tunnelling or recrossing. The continuum is that of pure water at 25 °C at every temperature, which is a rough stand-in for a hot or concentrated bath, and its own entropy is counted in the energy. Bringing molecules together costs a gas's entropy here, so a barrier from the separate reactants probably grows too fast with temperature, by roughly 15 kJ/mol in 100 K, and these rates give no reliable activation energy."}, "known_errors": "These calculations missed their check against measurements, in every method. On 31 measured rates of molecules in water, ωB97M-V's barriers are 13 kJ/mol (17%) off on average, which is over a hundredfold in rate. It orders 49 of 53 clearly different pairs of molecules' rates rightly, but its differences are about as far off as the measured ones are large. Against 19 etch rates of Si, Ge and their compounds, each taken as one site's barrier, it's 27 kJ/mol (30%) off, and orders only 16 of 21 clear pairs rightly, so it doesn't predict selectivities. Its 22 activation energies are 30 kJ/mol (51%) too low on average. No molecule tested an oxidation, fluoride's attack on Si, or any bond of Si or Ge but Si–O, and nothing tested HfO₂, ZrO₂, a low-k film or any III–V compound but AlN. For Si–Si and Si–H bonds, ωB97M-V's barriers are 4 kJ/mol (5%) off on average against five etch rates of silicon, in baths with no oxidant. In our own tests, three new searches in place of the one, with an earlier and less thorough way of following them up, moved 102 barriers by 4 kJ/mol (6%) on average, 13 of them by over 10, and by at most 26. Converging and vibrating the structures again in a triple-zeta basis on every atom moved 21 smaller cases' barriers by 1.2 kJ/mol (1.4%) on average, and by at most 4. The forces leave out the grid's response. Adding it, on a finer grid, moved 34 structures' free energies by 0.3 kJ/mol on average (0.4% of a typical barrier), and by at most 3.", "separate_reactants": {"about": "The zero of every level is the cluster alone at 1 mol/L, and the etchant together with its waters at 1 mol/L, each in the continuum. The etchant's waters are arranged as in a further search, for forms with fewer hydrogen bonds, whose softer vibrations lower the free energy. ", "cluster": {"centre": "Si2", "centre's_charge": 0.39, "centre's_neighbours": [{"atoms": "Si2–H6", "group": "H, which leaves", "length_ang": 1.487, "bond_order": 0.96, "charge": -0.13}, {"atoms": "Si2–Si1", "group": "SiH₃", "length_ang": 2.348, "bond_order": 1.01, "charge": 0.39, "angle_from_the_leaving_atom": 110}, {"atoms": "Si2–H7", "group": "H", "length_ang": 1.487, "bond_order": 0.96, "charge": -0.13, "angle_from_the_leaving_atom": 109}, {"atoms": "Si2–H8", "group": "H", "length_ang": 1.487, "bond_order": 0.96, "charge": -0.13, "angle_from_the_leaving_atom": 109}], "highest_filled_eV": -10.248, "lowest_empty_eV": 1.155}, "etchant_with_its_waters": {"molecules": "HF₂⁻ + 3 H₂O", "highest_filled_eV": -11.33, "imaginary_modes_counted_as_real_per_cm": ["52i"]}}, "mechanism": "associative: the centre takes a new group, and the bond breaks afterwards", "lowest_path_found": [{"point": "the reactants' complex", "molecules": "Si₂H₆ + HF₂⁻ + 3 H₂O", "free_energy_at_25_C_kJ_per_mol": {"ωB97M-V": 39.4, "PBE0-D3(BJ)": 36.4, "r²SCAN-D4": 35.1, "LC-ωPBE-D3(BJ)": 39.5, "CCSD(T)": 44.5, "ωB97M-V in C-PCM": 38.9}, "energy_without_thermal_terms_by_ωB97M-V_kJ_per_mol": -18.2, "centre": "Si2", "centre's_charge": 0.38, "centre's_neighbours": [{"atoms": "Si2–H3", "group": "H, which leaves", "length_ang": 1.483, "bond_order": 0.96, "charge": -0.13}, {"atoms": "Si2–Si1", "group": "SiH₃", "length_ang": 2.348, "bond_order": 1.01, "charge": 0.39, "angle_from_the_leaving_atom": 111}, {"atoms": "Si2–H12", "group": "H", "length_ang": 1.487, "bond_order": 0.96, "charge": -0.13, "angle_from_the_leaving_atom": 109}, {"atoms": "Si2–H13", "group": "H", "length_ang": 1.488, "bond_order": 0.96, "charge": -0.13, "angle_from_the_leaving_atom": 108}]}, {"point": "saddle 1", "what": "Between the two ends of its descents, Si2–F4 forms, H14 moves from O8 to F5 and H20 moves from F4 to O8.", "unstable_mode_per_cm": "140i", "that_mode_mostly_changes": ["Si2–F4", "O8–H14", "F4–H20"], "free_energy_at_25_C_kJ_per_mol": {"ωB97M-V": 77.2, "PBE0-D3(BJ)": 73.8, "r²SCAN-D4": 68.5, "LC-ωPBE-D3(BJ)": 81.8, "CCSD(T)": 91.4, "ωB97M-V in C-PCM": 74.8}, "energy_without_thermal_terms_by_ωB97M-V_kJ_per_mol": 13.0, "centre": "Si2", "centre's_charge": 0.56, "centre's_neighbours": [{"atoms": "Si2–H3", "group": "H, which leaves", "length_ang": 1.484, "bond_order": 0.93, "charge": -0.16}, {"atoms": "Si2–Si1", "group": "SiH₃", "length_ang": 2.405, "bond_order": 0.91, "charge": 0.26, "angle_from_the_leaving_atom": 100}, {"atoms": "Si2–F4", "group": "F", "length_ang": 2.128, "bond_order": 0.19, "charge": -0.71, "hydrogen_bonds_accepted": 1, "angle_from_the_leaving_atom": 82}, {"atoms": "Si2–H12", "group": "H", "length_ang": 1.485, "bond_order": 0.93, "charge": -0.17, "angle_from_the_leaving_atom": 118}, {"atoms": "Si2–H13", "group": "H", "length_ang": 1.485, "bond_order": 0.92, "charge": -0.17, "angle_from_the_leaving_atom": 118}], "other_changing_bonds": [{"atoms": "F4–H20", "length_ang": 1.467, "bond_order": 0.18}, {"atoms": "F5–H14", "length_ang": 1.117, "bond_order": 0.43}, {"atoms": "O8–H14", "length_ang": 1.241, "bond_order": 0.4}, {"atoms": "O8–H20", "length_ang": 1.026, "bond_order": 0.66}]}, {"point": "intermediate 1", "what": "an adduct", "molecules": "Si₂H₆F⁻ + HF + 3 H₂O", "free_energy_at_25_C_kJ_per_mol": {"ωB97M-V": 71.7, "PBE0-D3(BJ)": 69.9, "r²SCAN-D4": 64.9, "LC-ωPBE-D3(BJ)": 80.2, "CCSD(T)": 84.0, "ωB97M-V in C-PCM": 67.4}, "energy_without_thermal_terms_by_ωB97M-V_kJ_per_mol": 8.5, "centre": "Si2", "centre's_charge": 0.62, "centre's_neighbours": [{"atoms": "Si2–H3", "group": "H, which leaves", "length_ang": 1.49, "bond_order": 0.91, "charge": -0.18}, {"atoms": "Si2–Si1", "group": "SiH₃", "length_ang": 2.439, "bond_order": 0.87, "charge": 0.22, "angle_from_the_leaving_atom": 95}, {"atoms": "Si2–F4", "group": "F", "length_ang": 1.936, "bond_order": 0.26, "charge": -0.69, "hydrogen_bonds_accepted": 1, "angle_from_the_leaving_atom": 86}, {"atoms": "Si2–H12", "group": "H", "length_ang": 1.49, "bond_order": 0.91, "charge": -0.19, "angle_from_the_leaving_atom": 119}, {"atoms": "Si2–H13", "group": "H", "length_ang": 1.491, "bond_order": 0.9, "charge": -0.19, "angle_from_the_leaving_atom": 119}]}, {"point": "saddle 2", "what": "Between the two ends of its descents, Si2–H3 breaks and H14 moves from F5 to H3.", "unstable_mode_per_cm": "374i", "that_mode_mostly_changes": ["F5–H14", "H3–H14", "Si2–H3"], "free_energy_at_25_C_kJ_per_mol": {"ωB97M-V": 82.1, "PBE0-D3(BJ)": 78.4, "r²SCAN-D4": 68.7, "LC-ωPBE-D3(BJ)": 87.6, "CCSD(T)": 94.0, "ωB97M-V in C-PCM": 80.2}, "energy_without_thermal_terms_by_ωB97M-V_kJ_per_mol": 22.3, "centre": "Si2", "centre's_charge": 0.73, "centre's_neighbours": [{"atoms": "Si2–H3", "group": "H₂, which leaves", "length_ang": 1.827, "bond_order": 0.38, "charge": -0.28}, {"atoms": "Si2–Si1", "group": "SiH₃", "length_ang": 2.34, "bond_order": 0.98, "charge": 0.34, "angle_from_the_leaving_atom": 81}, {"atoms": "Si2–F4", "group": "F", "length_ang": 1.738, "bond_order": 0.42, "charge": -0.65, "hydrogen_bonds_accepted": 1, "angle_from_the_leaving_atom": 178}, {"atoms": "Si2–H12", "group": "H", "length_ang": 1.48, "bond_order": 0.92, "charge": -0.17, "angle_from_the_leaving_atom": 87}, {"atoms": "Si2–H13", "group": "H", "length_ang": 1.483, "bond_order": 0.91, "charge": -0.16, "angle_from_the_leaving_atom": 82}], "other_changing_bonds": [{"atoms": "H3–H14", "length_ang": 1.026, "bond_order": 0.39}, {"atoms": "F5–H14", "length_ang": 1.133, "bond_order": 0.41}]}, {"point": "the products' complex", "molecules": "Si₂H₅F₂⁻ + H₂ + 3 H₂O", "free_energy_at_25_C_kJ_per_mol": {"ωB97M-V": -47.2, "PBE0-D3(BJ)": -28.5, "r²SCAN-D4": -44.4, "LC-ωPBE-D3(BJ)": -35.3, "CCSD(T)": -38.9, "ωB97M-V in C-PCM": -52.1}, "energy_without_thermal_terms_by_ωB97M-V_kJ_per_mol": -93.6, "centre": "Si2", "centre's_charge": 0.94, "centre's_neighbours": [{"atoms": "Si2–H3", "group": "H₂, which leaves", "length_ang": 3.916, "bond_order": 0, "charge": 0.0}, {"atoms": "Si2–Si1", "group": "SiH₃", "length_ang": 2.356, "bond_order": 0.95, "charge": 0.3}, {"atoms": "Si2–F4", "group": "F", "length_ang": 1.791, "bond_order": 0.41, "charge": -0.66, "hydrogen_bonds_accepted": 1}, {"atoms": "Si2–F5", "group": "F", "length_ang": 1.827, "bond_order": 0.38, "charge": -0.66, "hydrogen_bonds_accepted": 1}, {"atoms": "Si2–H12", "group": "H", "length_ang": 1.485, "bond_order": 0.9, "charge": -0.2}, {"atoms": "Si2–H13", "group": "H", "length_ang": 1.485, "bond_order": 0.91, "charge": -0.19}], "imaginary_modes_counted_as_real_per_cm": ["22i"]}], "barrier": {"at_25_C_kJ_per_mol": {"ωB97M-V": 82.1, "PBE0-D3(BJ)": 78.4, "r²SCAN-D4": 68.7, "LC-ωPBE-D3(BJ)": 87.6, "CCSD(T)": 94.0, "ωB97M-V in C-PCM": 80.2}, "range_over_the_methods_kJ_per_mol": 25.3, "that_range_as_percent_of_ωB97M-V's_barrier": 31, "by_ωB97M-V_it_runs": "from the separate reactants to saddle 2", "its_parts_by_ωB97M-V_kJ_per_mol": {"energy_in_a_vacuum": -15.7, "the_continuum": 38.0, "zero_point_energy": 4.1, "thermal_enthalpy": -4.3, "minus_T_times_entropy": 60.0}, "the_same_rise_by_the_structures'_B3LYP-D4_kJ_per_mol": 97.1}, "rates": [{"celsius": 25, "barrier_by_ωB97M-V_kJ_per_mol": 82.1, "log10_of_the_rate_per_second_with_1_mol_per_L_of_etchant": {"ωB97M-V": -1.6, "PBE0-D3(BJ)": -1.0, "r²SCAN-D4": 0.8, "LC-ωPBE-D3(BJ)": -2.6, "CCSD(T)": -3.7, "ωB97M-V in C-PCM": -1.3}, "log10_of_the_dilute_rate_constant_from_the_separate_reactants_by_ωB97M-V_L_per_mol_s": -1.6}, {"celsius": 80, "barrier_by_ωB97M-V_kJ_per_mol": 92.8, "log10_of_the_rate_per_second_with_1_mol_per_L_of_etchant": {"ωB97M-V": -0.9, "PBE0-D3(BJ)": -0.3, "r²SCAN-D4": 1.1, "LC-ωPBE-D3(BJ)": -1.7, "CCSD(T)": -2.6, "ωB97M-V in C-PCM": -0.6}}], "net_reaction": {"about": "That bond's reaction with the neutral reagent, between separate molecules in the continuum with no explicit water, each at 1 mol/L but for water, which is pure. Against eight measured equilibria, ωB97M-V's net reactions are 28 kJ/mol (109%) too favourable for the four in which HF replaces a borate's OH, and 6 (47%) off on average for the rest. Against the NBS tables (Wagman et al., J. Phys. Chem. Ref. Data 11, Suppl. 2, 1982), ωB97M-V in SMD hydrates a lone HF 14 kJ/mol (43%) too weakly, and a water 4 kJ/mol (16%) too strongly, which by itself makes the side with HF too high.", "smiles": "F + [SiH3][SiH3] >> F[SiH2][SiH3] + [H][H]", "free_energy_at_25_C_kJ_per_mol": {"ωB97M-V": -80.7, "PBE0-D3(BJ)": -71.2, "r²SCAN-D4": -85.2, "LC-ωPBE-D3(BJ)": -75.5, "CCSD(T)": -79.2, "ωB97M-V in C-PCM": -85.2}, "energy_without_thermal_terms_by_ωB97M-V_kJ_per_mol": -77.2}, "starts_in_the_search": 10501, "series": ["Si–H, with H or SiH₃ on the centre, in which what changes is the number of SiH₃ groups on the centre", "Si(SiH₃)–H, with H or OH on the centre, in which what changes is the number of OH groups on the centre", "Si(SiH₃)–H, with H or F on the centre, in which what changes is the number of F groups on the centre", "SiH₂(SiH₃)–H with each etchant"], "structures_ang": {"the separate cluster": ["Si 0.959 0.636 -0.232", "Si -0.959 -0.636 0.233", "H 0.786 1.385 -1.506", "H 1.211 1.614 0.860", "H 2.148 -0.247 -0.360", "H -1.225 -1.594 -0.873", "H -0.777 -1.407 1.492", "H -2.143 0.249 0.387"], "the reactants' complex": ["Si 0.297 -2.722 1.030", "Si -1.450 -1.373 0.233", "H -1.270 0.043 0.634", "F -0.066 2.695 1.747", "F -1.155 3.145 -0.211", "O 1.826 0.748 1.396", "O -0.500 1.587 -2.237", "O 1.727 0.247 -1.366", "H 1.567 -2.438 0.314", "H -0.046 -4.155 0.821", "H 0.507 -2.501 2.485", "H -1.523 -1.444 -1.251", "H -2.744 -1.858 0.785", "H -0.601 2.914 0.794", "H 1.142 1.438 1.530", "H 1.786 0.544 0.435", "H -0.781 2.161 -1.478", "H -1.240 0.977 -2.379", "H 0.905 0.684 -1.704", "H 1.619 -0.692 -1.577"], "saddle 1": ["Si -1.067 0.383 -2.882", "Si 0.774 0.733 -1.375", "H 1.738 1.378 -2.302", "F 2.360 1.020 0.015", "F -0.458 1.253 2.696", "O 0.349 -2.212 1.486", "O -1.902 -0.619 1.359", "O 1.552 0.129 2.197", "H -0.776 -0.533 -4.033", "H -2.252 -0.232 -2.197", "H -1.604 1.632 -3.515", "H 0.058 1.598 -0.405", "H 1.004 -0.691 -1.021", "H 0.512 0.747 2.470", "H 0.653 -2.411 0.587", "H -0.506 -1.731 1.360", "H -1.473 0.146 1.806", "H -2.110 -0.309 0.464", "H 1.233 -0.786 1.975", "H 1.918 0.505 1.316"], "intermediate 1": ["Si -1.380 0.358 -2.869", "Si 0.663 0.665 -1.574", "H 1.428 1.294 -2.687", "F 2.275 0.895 -0.526", "F 0.140 1.388 2.761", "O 0.408 -2.139 1.410", "O 1.916 0.079 1.884", "O -1.680 -0.357 1.663", "H -2.505 -0.292 -2.111", "H -2.002 1.621 -3.402", "H -1.240 -0.505 -4.093", "H 0.009 1.533 -0.554", "H 0.828 -0.793 -1.308", "H 0.963 0.823 2.372", "H -0.417 -1.596 1.463", "H 0.518 -2.328 0.465", "H 1.476 -0.801 1.735", "H 2.111 0.416 0.959", "H -2.364 -0.599 2.306", "H -1.147 0.339 2.106"], "saddle 2": ["Si -0.628 0.858 1.755", "Si -1.361 1.113 -0.452", "H -0.106 2.440 -0.417", "F -2.607 -0.100 -0.465", "F 1.955 2.063 -0.936", "O 2.383 -0.575 -1.266", "O -1.648 -2.720 -0.112", "O 1.040 -2.265 0.432", "H -0.883 2.122 2.502", "H 0.839 0.610 1.793", "H -1.293 -0.246 2.503", "H -0.582 0.527 -1.566", "H -2.262 2.245 -0.781", "H 0.869 2.250 -0.676", "H -2.050 -1.841 -0.245", "H 2.106 -0.771 -2.174", "H 2.216 0.391 -1.154", "H -0.702 -2.530 0.082", "H 1.504 -1.617 -0.155", "H 1.209 -1.952 1.333"], "the products' complex": ["Si -1.418 0.011 -0.887", "Si -0.521 0.330 1.268", "H -4.177 -1.061 1.085", "F -0.573 -1.419 1.649", "F -0.405 2.108 0.862", "O 1.511 -2.530 0.156", "O 1.814 2.319 -0.671", "O 2.439 -0.317 -1.326", "H -2.746 0.684 -0.992", "H -1.626 -1.414 -1.271", "H -0.561 0.626 -1.940", "H 0.939 0.336 1.538", "H -1.439 0.642 2.394", "H -3.666 -1.590 1.282", "H 1.816 -1.735 -0.335", "H 2.522 2.701 -0.132", "H 1.018 2.331 -0.091", "H 0.771 -2.211 0.709", "H 2.201 0.607 -1.072", "H 2.100 -0.416 -2.228"]}, "run_times": ["search by a learned potential (OrbMol-v2) plus a model of solvation, 2 runs (12 to 20 atoms): 333 to 1,053 s each on 16 vCPUs (AMD EPYC).", "convergence of saddles, with the descents to their ends, by B3LYP-D4 in C-PCM water, in PySCF, 2 runs (20 atoms): 243 to 329 s each on 8 vCPUs (AMD EPYC).", "relaxation of the lowest candidates by B3LYP-D4 in C-PCM water, in PySCF, 4 runs (20 atoms): 32 to 494 s each on 8 vCPUs (AMD EPYC, Intel Xeon).", "vibrations by B3LYP-D4 in C-PCM water, in PySCF, 5 runs (20 atoms): 221 to 385 s each on 16 vCPUs (AMD EPYC, Intel Xeon).", "search by a learned potential (OrbMol-v2) plus a model of solvation, 4 runs (2 to 8 atoms): 11 to 25 s each on 4 vCPUs (AMD EPYC).", "relaxation of the lowest candidates by B3LYP-D4 in C-PCM water, in PySCF, 5 runs (2 to 12 atoms): 12 to 105 s each on 4 vCPUs (AMD EPYC).", "vibrations by B3LYP-D4 in C-PCM water, in PySCF, 5 runs (2 to 12 atoms): 4 to 189 s each on 4 vCPUs (AMD EPYC).", "def2-TZVPD single points in PySCF, in four functionals in SMD water, and in ωB97M-V also in C-PCM and a vacuum, 10 runs (2 to 20 atoms): 5 to 371 s each on 4 vCPUs (AMD EPYC, Intel Xeon)."]}